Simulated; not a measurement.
{"material": "amorphous SiO₂/largely crystalline HfO₂ with an oxide layer of 50% B and 50% P", "family": "dipole layers between amorphous silica and largely crystalline hafnia", "design": {"dopant": "P", "codopant": "B", "share": 50}, "added_cations_1e14_per_cm2": {"B": 3.63, "P": 3.63}, "method": "Learned potentials made this structure. NEP89 quenched the two films, and PET-MAD relaxed them, and then, with every mass set to 25 u, melted the middle of the stack at 5000 K, held it at 3200 K for 4.5 ps, cooled it to 1400 K in 9 ps and then to 100 K, and relaxed it. r²SCAN at 500 eV (PAW, Γ point, dipole correction) then relaxed it for up to 12 steps, towards 0.12 eV/Å. Atoms tagged 0 stayed where the potentials put them, and those tagged 2 moved as one body. The undoped stacks' and crystalline oxides' values were calculated beforehand in the DFT code, with the same PAW files. A threshold shift is the vacuum step of a blank, which is the same stack with a layer of HfO₂, less this stack's. In trials with P alone, no chain of bonds joined the silica to the hafnia in 3 of 16 cells. The shift of such a cell is that of two separate faces with the oxide between them, and not of a bonded gate stack.", "check_against_measurements": "This method missed its check: for six elements, differences between mean shifts were 0.32 V off, where 0.25 was allowed and predicting no change gives 0.44. That supports a large change's direction, and not its size. The other quantities are unchecked. No measured shift was compared for B. No measured shift was compared for P.", "limits": "There is no silicon channel, gate metal or fixed charge, and the layer was put at the interface by hand. The potentials have no explicit long-range electrostatics. PET-MAD's energies favour large dipoles more than r²SCAN's do, so it probably exaggerates differences between layers. The slab's free faces can set its gap. The melt's height is fixed by an assumed volume for each oxide, which the added thickness mostly repeats.", "note": "This is one small glass. Its step scatters from glass to glass by 0.6 to 1.2 V, depending on the layer, so only the mean of many is a prediction. A state's shares are as the DFT code divides it among the atoms, and another division would give other shares.", "zero_of_the_shifts": "The blank only adds HfO₂ to HfO₂, which should shift nothing, yet its vacuum step lies 0.26 ± 0.05 V from that of the stack with no layer, for an unknown cause. So the zero of these shifts is unsure by about that much, and those from the blank were mostly more negative than the measured ones.", "threshold_shift_of_all_cells_V": {"mean": -0.343, "standard_error": 0.113, "cells": 126, "mean_from_the_stack_with_no_layer": -0.078}, "r2SCAN": {"vacuum_step_hafnia_less_silica_eV": -4.454, "slab_gap_eV": 1.368, "highest_filled_state_shares": {"O": 0.96, "Si": 0.03, "Hf": 0.01, "P": 0.0, "B": 0.0}, "lowest_empty_state_shares": {"O": 0.39, "Si": 0.0, "Hf": 0.61, "P": 0.0, "B": 0.0}, "threshold_shift_V": 2.827, "largest_force_left_eV_per_angstrom": 0.104, "dopants": {"B": {"effective_coordination_number": 2.84, "oxygen_bond_angstrom": 1.363, "share_of_its_oxygens_on_Si": 0.36, "share_of_its_oxygens_on_Hf": 0.36}, "P": {"effective_coordination_number": 3.92, "oxygen_bond_angstrom": 1.535, "share_of_its_oxygens_on_Si": 0.13, "share_of_its_oxygens_on_Hf": 0.67}}, "Si_O_Si_bridges": 42, "oxygens_on_one_Si": 12, "O_O_bonds": 0}, "structure_from_the_learned_potentials": {"cell_angstrom": [10.5, 10.5, 30.0], "elements": "O O O Si O Si Si Si O O O O O O Si O Si Si O O O O O O Si O Si O O Si Si Si O Si O O O Si Si O O O O O O O O Si O O O Si O Si O O O O O O Si O Si O Si O Si O Si O Si O O O O O O O Hf O O O O O O Hf Hf Hf O Hf O Hf O O Hf O O O O O O O O O O Hf O O Hf O O O O Hf O Hf Hf O O O O Hf O Hf O O Hf O O O Hf Hf O O Hf Hf Hf Hf O Hf Hf O O Hf O O O O O P O O B P B O O O O O O B O B O P O P", "tags": "101000111111111001111000110001010101111100111011101011100000001001110000112112112122122211111222121211211222112211112222212112211111212222212221111111111111111111111111", "positions_angstrom": [[5.272, 8.09, 11.642], [4.009, 0.845, 5.974], [1.546, 2.141, 12.231], [4.506, 9.771, 6.089], [3.148, 3.468, 6.442], [2.521, 4.906, 7.038], [3.119, 5.0, 10.001], [9.412, 2.908, 9.453], [5.111, 0.235, 12.463], [9.625, 6.005, 11.466], [9.719, 2.633, 13.341], [9.64, 0.495, 11.317], [1.658, 5.475, 10.539], [7.85, 6.861, 13.387], [5.45, 1.842, 12.382], [4.399, 2.02, 8.334], [7.486, 9.611, 6.28], [4.004, 2.072, 9.909], [2.367, 9.608, 15.769], [3.042, 0.84, 10.226], [7.375, 9.667, 12.118], [7.993, 0.663, 6.139], [10.472, 0.589, 6.524], [8.596, 8.468, 5.866], [5.857, 9.607, 11.563], [6.996, 6.196, 10.999], [9.773, 7.464, 6.422], [3.448, 8.718, 5.378], [9.188, 4.302, 8.552], [3.681, 10.473, 15.628], [3.411, 1.947, 7.037], [8.13, 5.892, 12.126], [0.634, 7.739, 5.533], [0.822, 3.094, 13.254], [2.069, 1.305, 7.695], [1.673, 9.838, 12.11], [1.346, 7.101, 12.609], [8.871, 9.626, 11.548], [0.722, 5.81, 11.828], [8.536, 2.993, 10.819], [2.666, 6.396, 6.33], [0.243, 10.16, 8.919], [8.781, 8.832, 10.085], [3.225, 3.44, 10.288], [0.77, 4.654, 12.929], [9.349, 5.873, 6.349], [5.83, 9.924, 9.966], [0.843, 8.509, 11.995], [0.768, 8.11, 10.372], [8.902, 1.745, 8.418], [5.359, 2.194, 10.81], [9.834, 4.478, 7.063], [4.336, 5.827, 10.696], [8.353, 2.943, 12.436], [0.418, 2.531, 9.79], [1.863, 9.152, 7.218], [10.144, 7.732, 7.999], [6.03, 9.548, 5.508], [9.42, 3.087, 6.258], [0.948, 4.583, 7.212], [9.185, 1.55, 6.817], [3.348, 5.159, 8.395], [5.57, 6.858, 10.592], [7.209, 9.273, 7.843], [2.166, 7.961, 6.104], [7.002, 2.093, 12.864], [10.183, 8.635, 9.321], [7.919, 4.453, 12.808], [1.078, 0.036, 7.579], [4.611, 9.432, 7.687], [5.838, 8.989, 8.641], [5.655, 7.423, 9.03], [8.15, 7.878, 20.495], [3.02, 6.231, 18.6], [1.626, 4.288, 24.57], [3.044, 0.535, 20.699], [8.489, 5.644, 19.364], [4.065, 0.779, 24.62], [1.13, 0.912, 10.842], [8.36, 8.093, 17.696], [1.662, 2.542, 22.613], [7.127, 5.769, 15.48], [1.625, 0.788, 24.566], [6.878, 7.783, 24.57], [8.521, 0.128, 20.129], [5.503, 4.282, 23.096], [0.255, 4.285, 23.094], [8.171, 6.031, 24.194], [8.336, 2.941, 19.745], [6.532, 2.476, 20.299], [0.451, 5.884, 19.016], [1.831, 6.048, 20.469], [3.567, 1.31, 14.866], [4.068, 4.281, 24.62], [5.503, 0.78, 23.097], [9.316, 0.784, 24.622], [0.209, 7.78, 17.249], [1.664, 9.533, 22.612], [0.116, 3.445, 17.552], [9.319, 4.283, 24.62], [0.444, 7.756, 20.885], [9.736, 9.671, 16.175], [9.634, 2.536, 22.804], [0.413, 4.407, 21.035], [5.498, 6.087, 19.021], [8.169, 9.531, 24.196], [9.639, 9.536, 22.806], [4.386, 2.531, 22.807], [6.929, 9.518, 20.572], [10.485, 9.664, 19.141], [6.913, 6.034, 22.611], [9.637, 6.034, 22.801], [3.021, 7.795, 20.684], [2.864, 2.463, 20.769], [5.64, 7.852, 20.86], [4.141, 4.538, 18.571], [8.168, 2.533, 24.197], [4.388, 9.53, 22.804], [6.914, 9.528, 22.613], [6.878, 4.285, 24.567], [1.627, 7.782, 24.564], [1.092, 9.76, 17.214], [1.664, 6.03, 22.608], [9.682, 7.421, 19.225], [1.379, 1.285, 17.224], [4.388, 6.031, 22.804], [0.252, 0.787, 23.097], [3.139, 4.518, 20.482], [2.544, 9.121, 18.549], [6.057, 4.325, 20.982], [1.832, 9.498, 20.481], [9.868, 4.105, 19.379], [9.319, 7.781, 24.617], [5.9, 0.734, 21.048], [0.255, 7.782, 23.092], [5.506, 7.78, 23.097], [2.919, 6.03, 24.192], [2.918, 2.533, 24.195], [4.068, 7.78, 24.621], [6.874, 6.145, 20.482], [2.919, 9.53, 24.194], [6.911, 2.532, 22.614], [6.875, 0.782, 24.567], [4.225, 7.779, 19.04], [4.819, 9.463, 15.009], [1.392, 2.545, 19.371], [4.27, 2.706, 13.19], [9.8, 8.704, 12.519], [6.546, 9.948, 16.692], [9.366, 8.229, 16.535], [5.068, 7.885, 16.951], [5.396, 4.529, 16.823], [7.751, 6.992, 14.731], [5.704, 0.2, 17.812], [6.244, 5.178, 16.146], [2.694, 3.483, 17.467], [9.038, 7.286, 15.388], [4.334, 0.431, 17.14], [6.823, 8.11, 15.052], [6.448, 1.378, 18.321], [5.535, 9.621, 18.929], [3.249, 2.387, 14.07], [2.053, 3.014, 14.394], [9.853, 0.018, 20.086], [4.548, 2.738, 19.544], [5.799, 8.719, 15.936], [0.267, 0.533, 20.951], [1.428, 2.698, 17.801]]}, "structure_after_r2SCAN": {"cell_angstrom": [10.5, 10.5, 30.0], "elements": "O O O Si O Si Si Si O O O O O O Si O Si Si O O O O O O Si O Si O O Si Si Si O Si O O O Si Si O O O O O O O O Si O O O Si O Si O O O O O O Si O Si O Si O Si O Si O Si O O O O O O O Hf O O O O O O Hf Hf Hf O Hf O Hf O O Hf O O O O O O O O O O Hf O O Hf O O O O Hf O Hf Hf O O O O Hf O Hf O O Hf O O O Hf Hf O O Hf Hf Hf Hf O Hf Hf O O Hf O O O O O P O O B P B O O O O O O B O B O P O P", "tags": "101000111111111001111000110001010101111100111011101011100000001001110000112112112122122211111222121211211222112211112222212112211111212222212221111111111111111111111111", "positions_angstrom": [[5.324, 8.018, 11.66], [4.009, 0.845, 5.974], [1.581, 2.101, 12.214], [4.506, 9.771, 6.089], [3.148, 3.468, 6.442], [2.521, 4.906, 7.038], [3.16, 4.972, 9.996], [9.413, 2.907, 9.44], [5.123, 0.151, 12.5], [9.683, 5.905, 11.508], [9.736, 2.617, 13.332], [9.644, 0.479, 11.376], [1.72, 5.456, 10.578], [7.888, 6.777, 13.38], [5.459, 1.754, 12.39], [4.399, 2.02, 8.334], [7.486, 9.611, 6.28], [4.008, 2.04, 9.904], [2.515, 9.438, 15.802], [3.048, 0.808, 10.223], [7.392, 9.611, 12.155], [7.993, 0.663, 6.139], [10.472, 0.589, 6.524], [8.596, 8.468, 5.866], [5.884, 9.542, 11.573], [7.053, 6.159, 10.969], [9.773, 7.464, 6.422], [3.448, 8.718, 5.378], [9.188, 4.302, 8.552], [3.806, 10.351, 15.649], [3.411, 1.947, 7.037], [8.166, 5.812, 12.093], [0.634, 7.739, 5.533], [0.849, 3.025, 13.247], [2.069, 1.305, 7.695], [1.673, 9.81, 12.118], [1.356, 7.075, 12.636], [8.885, 9.596, 11.568], [0.786, 5.754, 11.865], [8.523, 2.962, 10.807], [2.666, 6.396, 6.33], [0.243, 10.16, 8.919], [8.795, 8.824, 10.102], [3.254, 3.415, 10.3], [0.889, 4.602, 12.983], [9.349, 5.873, 6.349], [5.844, 9.894, 9.992], [0.853, 8.475, 11.992], [0.767, 8.089, 10.373], [8.902, 1.745, 8.418], [5.355, 2.129, 10.834], [9.834, 4.478, 7.063], [4.397, 5.771, 10.692], [8.358, 2.882, 12.414], [0.414, 2.525, 9.814], [1.863, 9.152, 7.218], [10.144, 7.732, 7.999], [6.03, 9.548, 5.508], [9.42, 3.087, 6.258], [0.948, 4.583, 7.212], [9.185, 1.55, 6.817], [3.348, 5.159, 8.395], [5.613, 6.818, 10.567], [7.209, 9.273, 7.843], [2.166, 7.961, 6.104], [7.01, 2.032, 12.872], [10.187, 8.631, 9.316], [7.915, 4.391, 12.804], [1.078, 0.036, 7.579], [4.611, 9.432, 7.687], [5.838, 8.989, 8.641], [5.655, 7.423, 9.03], [8.225, 7.614, 20.512], [3.107, 5.968, 18.627], [1.724, 4.019, 24.621], [3.11, 0.288, 20.75], [8.599, 5.377, 19.441], [4.163, 0.51, 24.671], [1.131, 0.882, 10.813], [8.467, 7.807, 17.719], [1.759, 2.272, 22.665], [7.144, 5.547, 15.433], [1.723, 0.519, 24.618], [6.976, 7.513, 24.622], [8.606, -0.154, 20.168], [5.601, 4.013, 23.148], [0.352, 4.016, 23.146], [8.269, 5.762, 24.246], [8.444, 2.7, 19.851], [6.628, 2.209, 20.347], [0.558, 5.616, 19.062], [1.934, 5.795, 20.506], [3.644, 1.252, 15.03], [4.166, 4.012, 24.672], [5.6, 0.511, 23.149], [9.413, 0.515, 24.674], [0.307, 7.483, 17.277], [1.761, 9.264, 22.664], [0.169, 3.168, 17.578], [9.416, 4.014, 24.671], [0.53, 7.492, 20.935], [9.844, 9.369, 16.185], [9.732, 2.267, 22.856], [0.501, 4.145, 21.097], [5.586, 5.826, 19.06], [8.267, 9.262, 24.247], [9.737, 9.267, 22.858], [4.484, 2.262, 22.858], [7.009, 9.251, 20.616], [10.587, 9.405, 19.179], [7.011, 5.764, 22.662], [9.735, 5.764, 22.852], [3.117, 7.542, 20.72], [2.945, 2.218, 20.789], [5.735, 7.582, 20.928], [4.218, 4.28, 18.554], [8.266, 2.264, 24.249], [4.485, 9.261, 22.856], [7.012, 9.258, 22.665], [6.975, 4.016, 24.618], [1.725, 7.513, 24.615], [1.193, 9.477, 17.188], [1.762, 5.761, 22.659], [9.766, 7.146, 19.249], [1.44, 0.997, 17.326], [4.486, 5.762, 22.856], [0.35, 0.517, 23.148], [3.23, 4.269, 20.521], [2.617, 8.842, 18.583], [6.152, 4.062, 21.044], [1.916, 9.234, 20.499], [9.978, 3.829, 19.427], [9.417, 7.512, 24.668], [5.993, 0.477, 21.111], [0.352, 7.513, 23.143], [5.604, 7.511, 23.149], [3.016, 5.761, 24.244], [3.015, 2.263, 24.247], [4.165, 7.511, 24.672], [6.955, 5.878, 20.514], [3.017, 9.26, 24.246], [7.009, 2.262, 22.666], [6.972, 0.512, 24.618], [4.306, 7.519, 19.038], [4.969, 9.357, 15.048], [1.432, 2.315, 19.43], [4.262, 2.564, 13.243], [9.813, 8.662, 12.532], [6.654, 9.72, 16.797], [9.471, 7.929, 16.547], [5.112, 7.708, 16.972], [5.464, 4.298, 16.835], [7.82, 6.798, 14.71], [5.796, -0.037, 17.89], [6.289, 4.937, 16.106], [2.745, 3.21, 17.53], [9.119, 6.984, 15.416], [4.442, 0.228, 17.217], [6.943, 7.924, 15.156], [6.558, 1.123, 18.424], [5.601, 9.375, 19.002], [3.257, 2.255, 14.126], [2.033, 2.822, 14.445], [9.94, -0.26, 20.121], [4.636, 2.504, 19.589], [5.887, 8.542, 15.978], [0.341, 0.253, 21.011], [1.476, 2.427, 17.844]]}, "run_times": ["melt and quench of 2 cells with the learned potential PET-MAD, 64 runs (168 atoms): 2,124 to 6,098 s each on 4 vCPUs (AMD EPYC, Intel Xeon).", "r²SCAN relaxation, 128 runs (168 atoms): 118 to 1,279 s each on 16 vCPUs (AMD EPYC, Intel Xeon).", "HSE06 single point, 4 runs (168 atoms): 417 to 1,063 s each on 16 vCPUs (AMD EPYC, Intel Xeon)."]}